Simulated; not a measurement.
{"formula": "Ni2MnGa", "space_group": "Fm-3m", "property": "relaxed structure and ground state", "method": {"name": "r²SCAN+D4", "program": "dft", "in_general": "The crystal is relaxed with density functional theory in a plane-wave PAW code, using r²SCAN+D4, with spin. That is r²SCAN, a meta-GGA functional, with the D4 correction for dispersion forces. DFT starts from a learned potential's guess (PET-MAD or PET-OMat) where that lies near the starting structure, and from the starting structure too where the guess goes far. A few collinear magnetic orders are tried wherever a moment survives, and the relaxation keeps the starting symmetry unless such an order lowers it. All this is at 0 K, for perfectly ordered crystals, without zero-point energy, spin–orbit coupling or a Hubbard U. D4 adds an attraction between pairs of atoms, whose strength goes by their elements, their numbers of neighbours and their estimated charges, and a term for triples. For many elements the pairs' strength can change abruptly with the number of neighbours, which put steps of up to 40 meV per atom in the energies of their measured crystals as we scaled the cells. Such steps turned up with Be, Na, Mg, K, Ca, Cr, Mn, Fe, Co, Ni, Rb, Sr, Tc, Ru, Pd, In, Sn, Cs, Ba, Eu, Re, Os, Tl and Pb, though seldom with some of them. Smaller ones, of up to about 7 meV per atom, also turned up with some of the other elements, most often Mo and W.", "caveats": ["In our tests, without D4, r²SCAN made most magnetic metals' net moments too large, a few by over half. A weak moment can be several times too large, and even a large one may not be real."]}, "notes": ["In our tests, without D4, r²SCAN made most magnetic metals' net moments too large, a few by over half. A weak moment can be several times too large, and even a large one may not be real.", "The dispersion term of r²SCAN+D4 can change abruptly with an atom's number of neighbours. As we scaled measured crystals' cells, this put steps of up to 36 meV per atom in the energies of some with Mn, and of up to 12 meV per atom in the energies of some with Ni. We didn't check this crystal or its elements' references for such a step. One could make its cell and energy wrong."], "structure": {"cell": {"a": 5.748}, "sites": [["Ni", "8c", 0.25, 0.25, 0.25], ["Mn", "4a", 0, 0, 0], ["Ga", "4b", 0.5, 0.5, 0.5]], "relaxed_in": "r²SCAN+D4", "starting_structure": "a calculated one from the Materials Project", "before_relaxation": {"space_group": "Fm-3m", "cell": {"a": 5.768}, "sites": [["Ni", "8c", 0.25, 0.25, 0.25], ["Mn", "4a", 0, 0, 0], ["Ga", "4b", 0.5, 0.5, 0.5]]}}, "values": {"volume_Å3_per_atom": 11.87, "density_g_per_cm3": 8.46, "formation_energy_eV_per_atom": -0.392, "band_gap_eV": 0.0, "magnetic_order": "ferromagnetic", "net_spin_moment_μB_per_formula_unit": 4.7, "largest_atomic_spin_moment_μB": 3.63}, "notes_on_the_results": {"notes": ["Relaxed Ni₂MnGa: space group Fm-3m, 4 atoms in the primitive cell, 11.87 Å³ per atom, 8.46 g/cm³", "Neighbours: Ni has 4 Mn at 2.49 Å, 4 Ga at 2.49 Å and 6 Ni at 2.87 Å. Mn has 8 Ni at 2.49 Å and 6 Ga at 2.87 Å. Ga has 8 Ni at 2.49 Å and 6 Mn at 2.87 Å.", "Formation energy: −0.392 eV per atom, from ferromagnetic fcc Ni (space group Fm-3m), antiferromagnetic δ-Mn (space group Im-3m, not its usual form) and α-Ga (space group Cmce).", "Magnetism: ferromagnetic, with a net moment of 4.70 μB per formula unit (μ₀M = 1.155 T). The moments within atomic spheres, whose radii are about 0.4 of each atom's shortest bond and so grow with it, are Ni 0.55, Mn 3.63, Ga −0.03 μB.", "This is the lowest state found from six collinear starts. On the structure relaxed from parallel spins, rougher runs with fewer k-points give the states these energies in meV per Ni or Mn atom, by the share of Mn–Mn pairs that are opposed: parallel, 0; 1/4 at 4.07 Å and half at 5.75 Å, +22; half at 4.07 Å and all at 5.75 Å, +42; 2/3 at 4.07 Å and 1/3 at 5.75 Å, +48. With each relaxed and with the full k-points, the best other state of short period lies 40 meV per Ni or Mn atom higher. An order that turns over less often, as with two layers up and two down, or unevenly, as with one spin in four, lies closer to parallel spins, at +22 meV per Ni or Mn atom with the full k-points, but isn't counted as the best other state. The list leaves out further states, from +53 up.", "Band gap (r²SCAN+D4): none, so it is a metal. The density of states at the Fermi level, averaged over about 0.1 eV, is 0.79 per eV per atom. Its spin polarisation is 56%, in favour of the minority spin."]}, "run_times": {"this_calculation": ["r²SCAN+D4 single point, 9 runs (spin-polarised): from 5 s (4 atoms, 9×9×9 k-mesh, light settings) to 45 s (8 atoms, 864 k-points) on 4 vCPUs, summing to 2.9 min.", "r²SCAN+D4 single point, 2 runs (16 atoms, spin-polarised): 8 s (256 k-points, light settings) and 19 s (432 k-points) on 16 vCPUs (AMD EPYC).", "r²SCAN+D4 relaxation (4 atoms, 9×9×9 k-mesh, spin-polarised, 4 steps): 33 s on 4 vCPUs (Intel Xeon).", "r²SCAN+D4 relaxation, 3 runs (spin-polarised): from 15 s (4 atoms, 16×16×16 k-mesh, 4 steps) to 40 s (16 atoms, 256 k-points, 5 steps) on 16 vCPUs (AMD EPYC), summing to 75 s.", "r²SCAN+D4 single point with band energies (4 atoms, 16×16×16 k-mesh, bands at 145 k-points, spin-polarised): 39 s on 4 vCPUs (Intel Xeon).", "Together these used 43 vCPU-minutes."]}}